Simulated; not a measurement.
{"formula": "RbKAuSb", "space_group": "Ama2", "property": "band gap", "method": {"name": "HSE06, without phonons or spin–orbit coupling, but for the values that name the coupling", "program": "dft", "known_error": "In our tests on 150 semiconductors to which it gave 1 to 4 eV, HSE06 missed the measured gap by 0.3 eV on average, and was up to about 1 eV too narrow in ionic ones."}, "notes": ["The change that spin–orbit coupling makes to the gap is from HSE06 made self-consistent with it.", "In our tests on 16 gaps under 4 eV, HSE06 with the coupling was 0.2 eV narrower than measured on average, and it can be 1 eV narrower in an ionic crystal.", "Coordinates of k are in the reciprocal axes of the conventional cell."], "caution": "The crystal's structure or ground state is in some doubt; see the notes after the results.", "structure": {"cell": {"a": 6.635, "b": 7.874, "c": 10.66}, "sites": [["Rb", "4b", 0.25, 0.1708, 0], ["K", "4b", 0.25, 0.1703, 0.3366], ["Au", "4a", 0, 0, 0.677], ["Sb", "4b", 0.25, 0.2631, 0.6676]], "relaxed_in": "r²SCAN+rVV10", "starting_structure": "a calculated one from the Open Quantum Materials Database"}, "values": {"band_gap_eV": 1.59, "gap_type": "indirect", "valence_top_at": "zone-boundary point k = (0, 0, 1)", "conduction_bottom_at": "Γ", "least_direct_gap_eV": 1.65, "least_direct_gap_at": "Γ", "band_gap_with_spin_orbit_eV": 1.51, "least_direct_gap_with_spin_orbit_eV": 1.58}, "ground_state": {"method": "r²SCAN+rVV10", "program": "dft", "energy_above_hull_meV_per_atom": 6, "band_gap_eV": 1.31, "band_gap_with_spin_orbit_eV": 1.22, "magnetic_order": "none"}, "notes_on_the_results": {"notes": ["The remaining notes are on the crystal's structure and ground state.", "The crystal lies 6 meV per atom above another structure of this formula, one from OQMD in space group P2_1/m."]}, "run_times": {"this_property": ["HSE06 single point with band energies, 2 runs (8 atoms, bands at 1 k-point): 18 s (3×3×3 k-mesh) and 24 s (64 k-points) on 16 vCPUs (Intel Xeon).", "HSE06+SOC single point with band energies (8 atoms, 3×3×3 k-mesh, bands at 1 k-point): 1.8 min on 16 vCPUs (Intel Xeon).", "Together these used 39 vCPU-minutes."]}}